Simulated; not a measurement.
{"formula": "Cs3Sb2I9", "space_group": "P-3m1", "property": "relaxed structure and ground state", "method": {"name": "r²SCAN+D4", "program": "dft", "in_general": "The crystal is relaxed with density functional theory in a plane-wave PAW code, using r²SCAN+D4, with spin. That is r²SCAN, a meta-GGA functional, with the D4 correction for dispersion forces. DFT starts from a learned potential's guess (PET-MAD or PET-OMat) where that lies near the starting structure, and from the starting structure too where the guess goes far. A few collinear magnetic orders are tried wherever a moment survives, and the relaxation keeps the starting symmetry unless such an order lowers it. All this is at 0 K, for perfectly ordered crystals, without zero-point energy, spin–orbit coupling or a Hubbard U. D4 adds an attraction between pairs of atoms, whose strength goes by their elements, their numbers of neighbours and their estimated charges, and a term for triples. For many elements the pairs' strength can change abruptly with the number of neighbours, which put steps of up to 40 meV per atom in the energies of their measured crystals as we scaled the cells. Such steps turned up with Be, Na, Mg, K, Ca, Cr, Mn, Fe, Co, Ni, Rb, Sr, Tc, Ru, Pd, In, Sn, Cs, Ba, Eu, Re, Os, Tl and Pb, though seldom with some of them. Smaller ones, of up to about 7 meV per atom, also turned up with some of the other elements, most often Mo and W.", "caveats": ["Spin–orbit coupling, which is left out, may narrow this gap. In our tests on 207 iodides, pooled over methods from PBE and r²SCAN to hybrids and G₀W₀, it took 0.2 eV off the gap in the median, and up to 0.5."]}, "notes": ["The dispersion term of r²SCAN+D4 can change abruptly with an atom's number of neighbours. As we scaled measured crystals' cells, this put steps of up to 5 meV per atom in the energies of some with Cs. We didn't check this crystal or its elements' references for such a step. One could make its cell and energy wrong."], "structure": {"cell": {"a": 8.469, "c": 10.443}, "sites": [["Cs", "1a", 0, 0, 0], ["Cs", "2d", "1/3", "2/3", 0.3283], ["Sb", "2d", "1/3", "2/3", 0.8116], ["I", "3e", 0.5, 0, 0], ["I", "6i", 0.1671, 0.8329, 0.6628]], "relaxed_in": "r²SCAN+D4", "starting_structure": "a measured one from the Crystallography Open Database", "before_relaxation": {"space_group": "P-3m1", "cell": {"a": 8.435, "c": 10.39}, "sites": [["Cs", "1a", 0, 0, 0], ["Cs", "2d", "1/3", "2/3", 0.3257], ["Sb", "2d", "1/3", "2/3", 0.8096], ["I", "3e", 0.5, 0, 0], ["I", "6i", 0.1677, 0.8323, 0.6608]]}}, "values": {"volume_Å3_per_atom": 46.33, "density_g_per_cm3": 4.57, "formation_energy_eV_per_atom": -1.024, "band_gap_eV": 1.61, "least_direct_gap_eV": 1.63, "magnetic_order": "none"}, "measured": ["Measured at an unlisted temperature: a = 8.435 Å and c = 10.390 Å (Zhurnal Strukturnoi Khimii 40, 705, 1999; COD 1520793). The relaxed volume is 1.3% larger. In the measured cell, the relaxed fractional coordinates put every atom within 0.03 Å of its measured place."], "notes_on_the_results": {"notes": ["Relaxed Cs₃Sb₂I₉: space group P-3m1, 14 atoms in the primitive cell, 46.33 Å³ per atom, 4.57 g/cm³", "Neighbours: Cs1 has 12 I (6 at 4.23 and 6 at 4.29 Å) [CsI₁₂ cuboctahedron]. Cs2 has 12 I (3 at 4.21, 6 at 4.24 and 3 at 4.26 Å) [CsI₁₂ cuboctahedron]. Sb has 6 I (3 at 2.89 and 3 at 3.14 Å) [SbI₆ octahedron, angles 85 to 94°]. I1 has 2 Sb at 3.14 Å (180° apart) and 4 Cs (2 at 4.21 and 2 at 4.23 Å). I2 has 1 Sb at 2.89 Å and 4 Cs (2 at 4.24, 1 at 4.26 and 1 at 4.29 Å).", "Formation energy: −1.024 eV per atom, from bcc Cs (space group Im-3m), rhombohedral Sb (space group R-3m) and solid I₂ (space group Cmce).", "Magnetism: no moments survive from a start with parallel spins.", "Band gap (r²SCAN+D4): 1.61 eV, indirect, from a point near k = (0.13, 0.07, 0) to Γ. At their nearest, the two edges' k-points lie 0.15 Å⁻¹ apart. The least direct gap is 1.63 eV, at Γ. Spin–orbit coupling, which is left out, may narrow this gap. In our tests on 207 iodides, pooled over methods from PBE and r²SCAN to hybrids and G₀W₀, it took 0.2 eV off the gap in the median, and up to 0.5. Here k is in the reciprocal axes of the conventional cell."]}, "run_times": {"this_calculation": ["r²SCAN+D4 single point (14 atoms, 18 k-points, spin-polarised): 99 s on 4 vCPUs (Intel Xeon).", "r²SCAN+D4 relaxation (14 atoms, 18 k-points, 6 steps): 25 s on 4 vCPUs (AMD EPYC).", "r²SCAN+D4 relaxation (14 atoms, 72 k-points, 2 steps): 6 s on 16 vCPUs (AMD EPYC).", "r²SCAN+D4 single point with band energies, 2 runs (14 atoms, 18 k-points): 12 s (bands at 23 k-points) and 17 s (bands at 35 k-points) on 16 vCPUs (Intel Xeon).", "Together these used 18 vCPU-minutes."]}}